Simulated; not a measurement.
{"formula": "Tl3YSb2Se6", "space_group": "C2/m", "property": "relaxed structure and formation energy", "method": {"name": "r²SCAN+rVV10", "program": "our DFT code"}, "notes": ["A learned potential took the relaxation's first steps, and DFT finished it. No distortion of lower symmetry was looked for, except any that an order of spins or orbitals brings, so the crystal may be unstable against one.", "The values with spin–orbit coupling rest on a further run, with no atom moved. All the others leave it out. In our tests on six compounds, our DFT code and VASP differed by 0.01 eV per atom on average in the coupling's effect on the formation energy.", "The hull is built from a list of measured and predicted phases of these elements, in the same method. Most of those were relaxed by a learned potential and then loosely by DFT, which in a few left the potential's cell as it was.", "In our tests the cohesive energies of 22 transition metals missed by 0.4 eV per atom on average, and a compound carries its elements' errors in proportion.", "Without spin–orbit coupling, which lowers free atoms of Tl, Pb, Bi and Po, the cohesive energy is too high.", "A label such as Tl1 counts that element's sites, in the structure's order.", "Our list of phases has no other structure of this formula, so none was compared.", "Without spin–orbit coupling, a narrow gap in r²SCAN+rVV10 of a compound of Sb, Te, Hg or Tl can be too wide as well as too narrow.", "With spin–orbit coupling a gap in r²SCAN+rVV10 is usually too narrow, so it needn't be nearer the real one than the gap without."], "values": {"formation_energy_eV_per_atom": -0.791, "energy_above_hull_meV_per_atom": 5, "cohesive_energy_eV_per_atom": 3.56, "band_gap_eV": 0.86, "gap_is_direct": false, "least_direct_gap_eV": 1.03, "density_g_per_cm3": 6.92, "volume_Å3_per_atom": 28.39, "magnetic_order": "none", "formation_energy_with_spin_orbit_eV_per_atom": -0.752, "band_gap_with_spin_orbit_eV": 0.69, "least_direct_gap_with_spin_orbit_eV": 0.87, "dimensions_of_bonding": 3, "is_polar": false, "nearest_neighbours_Å": {"Sb–Se": 2.87, "Y–Se": 2.87, "Tl–Se": 3.25}, "neighbours": {"Tl1": "6 Se (4 at 3.25 and 2 at 3.27 Å) [TlSe₆ octahedron, angles 79 to 101°]", "Tl2": "6 Se (4 at 3.25 and 2 at 3.27 Å) [TlSe₆ octahedron, angles 79 to 101°]", "Y": "6 Se (2 at 2.87 and 4 at 2.88 Å) [YSe₆ octahedron]", "Sb": "6 Se (2 at 2.87, 2 at 2.88 and 2 at 2.89 Å) [SbSe₆ octahedron]", "Se1": "1 Y at 2.87 Å, 2 Sb at 2.87 Å and 3 Tl (2 at 3.25 and 1 at 3.27 Å)", "Se2": "1 Y at 2.88 Å, 2 Sb at 2.88 and 2.89 Å and 3 Tl (2 at 3.25 and 1 at 3.27 Å)"}, "lowest_mixture_of_other_formulas": [{"formula": "TlSbSe2", "space_group": "P2_1/m", "share_of_atoms": 0.667, "formation_energy_eV_per_atom": -0.389, "structure_is_from": "the Materials Project"}, {"formula": "TlYSe2", "space_group": "R-3m", "share_of_atoms": 0.333, "formation_energy_eV_per_atom": -1.608, "structure_is_from": "the Materials Project"}], "energy_above_that_mixture_meV_per_atom": 5}, "structure": {"cell": {"a": 7.208, "b": 12.486, "c": 7.943, "beta": 107.59}, "sites": [["Tl", "2a", 0, 0, 0], ["Tl", "4g", 0, 0.3348, 0], ["Y", "2d", 0, 0.5, 0.5], ["Sb", "4h", 0, 0.1666, 0.5], ["Se", "4i", 0.2366, 0, 0.7079], ["Se", "8j", 0.2363, 0.3338, 0.7101]], "relaxed_in": "r²SCAN+rVV10", "before_relaxation": {"source": "a calculated one from the Alexandria database", "space_group": "C2/m", "cell": {"a": 7.313, "b": 12.665, "c": 8.03, "beta": 107.66}, "sites": [["Tl", "2a", 0, 0, 0], ["Tl", "4g", 0, 0.3343, 0], ["Y", "2d", 0, 0.5, 0.5], ["Sb", "4h", 0, 0.1665, 0.5], ["Se", "4i", 0.2363, 0, 0.7059], ["Se", "8j", 0.2354, 0.334, 0.7077]]}}, "notes_on_the_results": {"notes": ["Through its 6 Se, each Tl shares edges with 6 Tl, 2 Y and 4 Sb, and corners with 2 Y and 4 Sb. Through its 6 Se, Y shares edges with 6 Tl and 6 Sb, and corners with 6 Tl. Through its 6 Se, Sb shares edges with 6 Tl, 3 Y and 3 Sb, and corners with 6 Tl.", "The formation energy is relative to hcp Tl, hcp Y (ferromagnetic in r²SCAN+rVV10, unlike the real metal; the moments lower that metal by about 40 meV per Y atom), rhombohedral Sb and trigonal Se.", "No moments survive from a start with parallel spins.", "The band gap is indirect, from the zone-boundary point k = (0, 0, 0.5) to the zone-boundary point k = (0, 1, 0). The least direct gap lies at the zone-boundary point k = (0, 1, 0). Here k is in the reciprocal axes of the conventional cell."], "on_the_method": {"known_error": "On compounds with a large volume per atom in our tests, it missed measured formation enthalpies by 0.06 eV per atom and volumes by 1.7% on average. Its competing phases and elements may have used any of our builds. Put on one zero, their energies agreed within 0.13 meV per atom in nine of ten, but about one magnetic run in fifty ended in another state."}}, "run_times": {"relaxation_and_ground_state": ["The learned potential PET-MAD, first guess at the structure, which DFT may not use (12 atoms): 14 s on 4 vCPUs (AMD EPYC).", "Our DFT code, r²SCAN+rVV10 single point, 2 runs (12 atoms): 9 s (3×3×3 k-mesh) and 25 s (30 k-points, spin-polarised) on 4 vCPUs (Intel Xeon).", "Our DFT code, r²SCAN+rVV10 relaxation, 2 runs (12 atoms): 15 s (30 k-points, 6 steps) and 25 s (5×5×5 k-mesh, 5 steps) on 16 vCPUs (Intel Xeon).", "Our DFT code, r²SCAN+rVV10 single point with band energies, 2 runs (12 atoms, 30 k-points): 4 s (bands at 40 k-points) and 11 s (bands at 70 k-points) on 16 vCPUs (AMD EPYC).", "Our DFT code, r²SCAN+rVV10+SOC single point with band energies, 2 runs (12 atoms, 3×3×3 k-mesh): 13 s (bands at 9 k-points) and 30 s (with a search for the band edges over many further k-points) on 16 vCPUs (Intel Xeon).", "Together these used 29 vCPU-minutes."]}}